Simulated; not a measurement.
{"formula": "TaCu2Zn", "space_group": "P4mm", "property": "optical response and colour of a metal", "method": {"name": "r²SCAN", "program": "dft", "known_error": "In our tests on 21 metals, its reflectance near 633 nm missed the measured one by 4 percentage points in the median, but by 19 to 28 in copper, TiN and AuAl₂, and in an earlier test by 38 in VN."}, "notes": ["The spectrum is that of independent particles, without local fields or spin–orbit coupling. The free electrons' damping isn't calculated, but taken as 0.1 eV. The transitions between bands are smeared by 0.1 eV, and their lifetimes, which would smooth peaks and dips, are left out.", "A reflectance is a flat surface's at normal incidence, and the colour is that of its mirror reflection in daylight. They and ε are means over polarisations. The film is free-standing and has that mean ε, and the sunlight is AM1.5G. The sphere is far smaller than the wavelength, and a value for a range is a mean over photon energy. The dip is the lowest clear local minimum from 390 to 750 nm, and its place is only rough.", "r²SCAN puts the filled d bands of Cu too high, so any transitions from them begin too low, in a true metal by some tenths of an eV.", "The lowest plasmon is taken as the first energy at which ε₁ rises through zero with an ε₂ under 2, or under 5 if that zero is sharp. The strongest peak of energy loss can lie far higher. Over 8 eV ε₁ often grazes zero, so the plasmon can be many eV wide, and another zero could have counted. Its energy hasn't been tested against measurement."], "structure": {"cell": {"a": 2.847, "c": 6.718}, "sites": [["Ta", "1a", 0, 0, 0], ["Cu", "1a", 0, 0, 0.4854], ["Cu", "1b", 0.5, 0.5, 0.2695], ["Zn", "1b", 0.5, 0.5, 0.7102]], "relaxed_in": "r²SCAN", "starting_structure": "a calculated one from the Alexandria database"}, "values": {"unscreened_plasma_energy_of_free_electrons_eV": 6.22, "least_unscreened_plasma_energy_over_polarisations_eV": 5.85, "polarisation_of_plasmon_and_onset": "none, as they are those of the mean ε", "lowest_plasmon_eV": 15.42, "interband_onset_eV": null, "reflectance_percent": {"450 nm": 41, "550 nm": 42, "633 nm": 58, "650 nm": 61}, "permittivity_at_633_nm": {"ε1": -5.9, "ε2": 10}, "dip_in_reflectance": {"wavelength_nm": 480, "reflectance_percent": 39}, "interband_ε2": {"0.5 eV": 65, "0.75 eV": 47, "1 eV": 28, "1.25 eV": 21, "1.5 eV": 19, "2 eV": 9.6, "3 eV": 15, "5 eV": 8.6}, "plasmonic_quality_−ε1/ε2_at_633_nm": 0.57, "colour_CIELAB": {"L*": 73, "a*": 10, "b*": 4, "C*": 11}, "sunlight_absorbed_by_an_opaque_piece_percent": 36, "daylight_through_a_10_nm_film_percent": 40, "width_of_hyperbolic_range_eV": 0.0, "absorption_of_a_small_sphere_in_water_um2_per_um3": {"400 to 700 nm": 19, "700 to 1350 nm": 4.7}, "mean_interband_ε2_from_800_to_2500_nm": 35}, "ground_state": {"method": "r²SCAN", "program": "dft", "energy_above_hull_meV_per_atom": 90, "magnetic_order": "none"}, "notes_on_the_results": {"notes": ["The free electrons' plasma energy is 6.22 eV (6.4 across c and 5.8 along c). The mean ε₁ first rises through zero at 2.29 eV, but with an ε₂ of 10 that is too damped to count as a plasmon. The lowest zero that is sharp, or has little loss, is the plasmon at 15.42 eV.", "Up to 8 eV, the mean ε₂ of the transitions between bands has local peaks of 69 at 0.6 eV, 15 at 3.2 eV and 9.2 at 6.1 eV. It is already over 1 at 0.3 eV, the lowest energy that is looked at, so no onset is given. A clear window, in which it stays under 1 just above the plasmon, is looked for only where the plasmon lies under 5 eV.", "At 633 nm, depending on the polarisation, it reflects 59% across c and 55% along c, a contrast of 5 points by the unrounded values.", "Between 0.5 and 5 eV, a small sphere of it in water absorbs with its most prominent peak at 2.08 eV, where its cross-section for each volume is 25 μm² per μm³ and ε is −2.0 + 5.7i for the polarisation that absorbs most. By 5 eV that cross-section has risen further, to 60. The sphere's plasmon needs ε₁ near −3.5 and a small ε₂.", "From 3.23 eV to 3.98 eV, ε₁ is negative for one polarisation and positive for another, and that is the widest of several such stretches. But to count as hyperbolic it has to be larger in size than ε₂ in both, and no such range is 0.05 eV wide. Within that stretch it comes nearest at 3.44 eV, where ε is −2.6 + 14i across c and 3.3 + 12i along c."]}, "run_times": {"this_property": ["r²SCAN single point with independent-particle optics (4 atoms, 1,152 k-points, 56 bands, k·p interpolation between the k-points): 70 s on 4 vCPUs (Intel Xeon)."]}}